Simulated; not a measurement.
{"formula": "Ca3Y3MgS8", "space_group": "R-3m", "property": "orbital make-up of the electronic states", "method": {"name": "r²SCAN, with Löwdin's projections of the states", "program": "our DFT code", "known_error": "In our tests on 61 crystals, our DFT code and VASP agreed within 0.05 eV on a centre and 1 point on a share nine times in ten, but another choice of orbitals often changes a share by 10 to 60% of itself, and typically moves a centre by 0.1 eV, or by 0.3 for an early metal's d and 0.7 for a metal's p."}, "notes": ["Our DFT code projects the states on free atoms' orbitals, made orthogonal by Löwdin's method, and our own script averages over energy, so counts and shares are approximate.", "A shell's centre is the mean energy of the middle 80% of its filled states, over all its element's atoms, and its marks are the means around their 10% and 90% points. Its count includes its share of the bonds, so a formally empty shell has one too.", "Energies are from the Fermi level, and states are counted down to −17 eV. A shell may have gaps between its marks, so its centre is a mean and needn't be a level. Weight in a distant band can pull a mark far out, and the centre too.", "Densities of states are of both spins, and are converged to about 5%, except beside narrow peaks and in dips. Those at the Fermi level are averaged over about 0.1 eV, so beside a steep edge they take in its tail.", "The rest of the states lies in shells that aren't named, such as most elements' outer s, or in no orbital, as between the atoms. Most metals' empty p shells aren't projected on, so their neighbours' counts and shares take in part of that weight.", "The empty d shell of Ca is projected on for the shares, and not for the counts.", "The d shells of Ca and Y are wide enough to take in part of the neighbours' states, so their weight in the filled states and at the Fermi level can be too high."], "values": {"filled_shells": {"Y 4d": {"electrons_per_atom": 1.9, "centre_eV": null, "lower_mark_eV": null, "upper_mark_eV": -1.3}, "S 3p": {"electrons_per_atom": 5.1, "centre_eV": -4.29, "lower_mark_eV": -5.6, "upper_mark_eV": -3.0}}, "states_at_the_fermi_level_per_eV_per_atom": 0.2, "mean_states_per_eV_per_atom_in_ranges_from_the_fermi_level": {"−1.5 to 0 eV": 0.044, "−0.3 to 0 eV": 0.18, "0 to 0.3 eV": 0.23, "0 to 1.5 eV": 0.25}, "shares_at_the_fermi_level_percent": {"Y 4d": 61, "Ca 3d": 27, "S 3p": 6, "the rest": 6}, "states_at_the_fermi_level_per_eV_per_atom_of_its_element": {"Ca 3d": 0.26, "Y 4d": 0.6, "S 3p": 0.023}}, "structure": {"cell": {"a": 7.829, "c": 19.513}, "sites": [["Ca", "9d", 0.5, 0, 0.5], ["Y", "9e", 0.5, 0, 0], ["Mg", "3a", 0, 0, 0], ["S", "6c", 0, 0, 0.252], ["S", "18h", 0.1614, 0.8386, 0.0772]], "relaxed_in": "r²SCAN", "starting_structure": "a calculated one from the Alexandria database"}, "ground_state": {"method": "r²SCAN", "program": "our DFT code", "energy_above_hull_meV_per_atom": 29, "magnetic_order": "none"}, "notes_on_the_results": {"notes": ["Part of Y 4d lies far down, among the s bands, which pull its lower mark down to −13.3 eV, and can pull its centre too, which comes out at −5.27 eV, so neither is given as a value.", "Within 1.5 eV of the Fermi level the density of states, per eV and atom and averaged over about 0.1 eV, is highest (0.42) at the upper end of that range. Unaveraged, it is under 0.002, as in a gap or a very light band, from about −2.54 to −0.54 eV.", "The remaining notes are on the crystal's structure and ground state.", "The ground state's Fermi level lies about 0.6 eV above a gap of about 2.0 eV, with 1 electron between them for every 15 atoms."]}, "run_times": {"this_property": ["Our DFT code, r²SCAN single point with density of states, 2 runs (15 atoms, 6×6×6 k-mesh, 10×10×10 k-mesh for the density of states): 23 to 26 s each on 16 vCPUs (AMD EPYC).", "Of these, the runs added for the analysis of the shells (methods run: r²SCAN) used 6.1 vCPU-minutes.", "Of these, the runs added for the analysis of the Fermi level (methods run: r²SCAN) used 6.9 vCPU-minutes.", "A calculation may also rest on runs that weren't added for it."]}}